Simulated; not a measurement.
{"formula": "Ti3AuC", "space_group": "P2_1/m", "property": "relaxed structure and formation energy", "method": {"name": "r²SCAN", "program": "our DFT code", "known_error": "On alloys and other crystals with few anions or none in our tests, it missed measured formation enthalpies by 0.05 eV per atom and volumes by 1.5% on average. Its competing phases and elements may have used any of our builds. Put on one zero, their energies agreed within 0.13 meV per atom in nine of ten, but about one magnetic run in fifty ended in another state."}, "notes": ["A learned potential took the relaxation's first steps, and DFT finished it. No distortion of lower symmetry was looked for, except any that an order of spins or orbitals brings, so the crystal may be unstable against one.", "The values with spin–orbit coupling rest on a further run, with no atom moved. All the others leave it out. In our tests on six compounds, our DFT code and VASP differed by 0.01 eV per atom on average in the coupling's effect on the formation energy.", "The hull is built from a list of measured and predicted phases of these elements, in the same method. Most of those were relaxed by a learned potential and then loosely by DFT, which in a few left the potential's cell as it was.", "In our tests the cohesive energies of 22 transition metals missed by 0.4 eV per atom on average, and a compound carries its elements' errors in proportion.", "The states at the Fermi level are averaged over about 0.1 eV.", "A label such as Ti1 counts that element's sites, in the structure's order.", "The formation energy is relative to ω-Ti (lower in r²SCAN than its usual form), fcc Au and graphite."], "values": {"formation_energy_eV_per_atom": -0.629, "energy_above_hull_meV_per_atom": 92, "cohesive_energy_eV_per_atom": 5.65, "band_gap_eV": 0.0, "states_at_fermi_level_per_eV_per_atom": 0.61, "unenhanced_sommerfeld_coefficient_mJ_per_K2_per_mol_of_atoms": 1.44, "density_g_per_cm3": 8.1, "volume_Å3_per_atom": 14.46, "magnetic_order": "none", "formation_energy_with_spin_orbit_eV_per_atom": -0.645, "band_gap_with_spin_orbit_eV": 0.0, "states_at_fermi_level_with_spin_orbit_per_eV_per_atom": 0.59, "dimensions_of_bonding": 3, "is_polar": false, "nearest_neighbours_Å": {"Ti–C": 2.08, "Ti–Au": 2.76}, "neighbours": {"Ti1": "3 C (1 at 2.10 and 2 at 2.13 Å), 2 Au at 2.76 Å and 11 Ti at 2.86 to 3.45 Å", "Ti2": "1 C at 2.08 Å, 3 Au (2 at 2.78 and 1 at 2.94 Å) and 9 Ti at 2.80 to 3.23 Å", "Ti3": "2 C at 2.11 Å (96° apart), 2 Au at 2.83 Å and 10 Ti at 2.86 to 3.45 Å [1 more Au at 3.42 Å]", "Au": "7 Ti at 2.76 to 2.94 Å and 4 Au (2 at 3.11 and 2 at 3.12 Å)", "C": "6 Ti at 2.08 to 2.13 Å [CTi₆ octahedron, angles 85 to 96°]"}, "lowest_mixture_of_other_formulas": [{"formula": "Ti3C2", "space_group": "Fddd", "share_of_atoms": 0.5, "formation_energy_eV_per_atom": -0.903, "structure_is_from": "Alexandria"}, {"formula": "TiAu", "space_group": "Pmma", "share_of_atoms": 0.3, "formation_energy_eV_per_atom": -0.478, "structure_is_from": "the Materials Project"}, {"formula": "Ti3Au", "space_group": "Pm-3n", "share_of_atoms": 0.2, "formation_energy_eV_per_atom": -0.387, "structure_is_from": "the Materials Project"}], "energy_above_that_mixture_meV_per_atom": 43}, "structure": {"cell": {"a": 6.298, "b": 3.122, "c": 7.361, "beta": 91.96}, "sites": [["Ti", "2e", 0.0923, 0.25, 0.1499], ["Ti", "2e", 0.1572, 0.25, 0.5876], ["Ti", "2e", 0.6376, 0.25, 0.1201], ["Au", "2e", 0.6206, 0.25, 0.6548], ["C", "2e", 0.1376, 0.25, 0.869]], "relaxed_in": "r²SCAN", "before_relaxation": {"source": "a calculated one from the Alexandria database", "space_group": "P2_1/m", "cell": {"a": 6.357, "b": 3.126, "c": 7.396, "beta": 92.14}, "sites": [["Ti", "2e", 0.0913, 0.25, 0.1494], ["Ti", "2e", 0.1567, 0.25, 0.5876], ["Ti", "2e", 0.6393, 0.25, 0.1168], ["Au", "2e", 0.6186, 0.25, 0.6565], ["C", "2e", 0.1372, 0.25, 0.8689]]}}, "notes_on_the_results": {"notes": ["Through its 3 C, Ti1 shares edges with 3 Ti, and corners with 9 Ti (Ti–C–Ti 90 to 178°). Through its 1 C, Ti2 shares corners with 5 Ti (Ti–C–Ti 89 to 176°). Through its 2 C, Ti3 shares an edge with 1 Ti, and corners with 8 Ti (Ti–C–Ti 89 to 178°). That count leaves out Au.", "The crystal lies 92 meV per atom above another structure of this formula, one from Alexandria in space group Pm-3m. That structure has a formation energy of −0.721 eV per atom and 14.4 Å³ per atom, and is listed with 5 atoms in its primitive cell. On its own mesh of k-points, that structure's gap is zero in r²SCAN.", "No lower state came from starting with parallel or opposed spins."]}, "run_times": {"relaxation_and_ground_state": ["The learned potential PET-MAD, first guess at the structure, which DFT may not use (10 atoms): 10 s on 4 vCPUs (AMD EPYC).", "Our DFT code, r²SCAN single point, 3 runs (10 atoms): from 20 s (240 k-points, light settings) to 33 s (72 k-points, spin-polarised) on 4 vCPUs (Intel Xeon), summing to 75 s.", "Our DFT code, r²SCAN single point, 9 runs: from 9 s (10 atoms, 216 k-points, spin-polarised, light settings) to 59 s (20 atoms, 120 k-points, spin-polarised, light settings) on 16 vCPUs (Intel Xeon), summing to 3.8 min.", "Our DFT code, r²SCAN relaxation (10 atoms, 240 k-points, 7 steps): 31 s on 16 vCPUs (Intel Xeon).", "Our DFT code, r²SCAN single point with band energies (10 atoms, 320 k-points, bands at 435 k-points): 22 s on 16 vCPUs (Intel Xeon).", "Our DFT code, r²SCAN single point with density of states (10 atoms, 150 k-points, 1,200-point k-mesh for the density of states): 20 s on 16 vCPUs (Intel Xeon).", "Our DFT code, r²SCAN+SOC single point with density of states (10 atoms, 150 k-points, 1,200-point k-mesh for the density of states): 83 s on 16 vCPUs (Intel Xeon).", "Together these used 1.8 vCPU-hours."]}}